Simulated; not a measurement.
{"formula": "YRh5As2", "space_group": "Immm", "property": "electric field gradients and quadrupole couplings", "method": {"name": "r²SCAN", "program": "dft", "known_error": "In our tests on 74 crystals, 83 quadrupole couplings of various elements lay typically 10% from the measured ones, and within 25% four times in five, though small ones can be far off."}, "notes": ["The gradients are for atoms at rest. Vzz is the tensor's principal value of largest size. A coupling is the size of eQVzz/h, for the isotope's tabulated quadrupole moment Q (Stone, IAEA, INDC(NDS)-0833, 2021). A site's number counts its element's sites in the structure's order."], "caution": "Some of these results are doubtful; see the notes after them.", "values": {"sites": {"Y": {"Vzz_1e21_V_per_m2": 5.74, "asymmetry": 0.13}, "Rh1": {"Vzz_1e21_V_per_m2": -5.28, "asymmetry": 0.07}, "Rh2": {"Vzz_1e21_V_per_m2": -1.37, "asymmetry": 0.31}, "As": {"Vzz_1e21_V_per_m2": 9.78, "asymmetry": 0.45, "Vzz_axis": "along a", "isotope": "75As", "quadrupole_coupling_size_MHz": 73.5, "highest_NQR_line_MHz": 38.0}}}, "structure": {"cell": {"a": 3.883, "b": 6.942, "c": 9.602}, "sites": [["Y", "2a", 0, 0, 0], ["Rh", "2d", 0.5, 0, 0.5], ["Rh", "8l", 0, 0.1983, 0.3562], ["As", "4j", 0.5, 0, 0.2523]], "relaxed_in": "r²SCAN", "starting_structure": "a calculated one from the Alexandria database"}, "ground_state": {"method": "r²SCAN", "program": "dft", "energy_above_hull_meV_per_atom": 35, "magnetic_order": "none"}, "notes_on_the_results": {"notes": ["By Löwdin's projections, As's p orbital along the axis of Vzz holds 1.13 electrons, and the two across it 1.18 each on average. These counts move charge from anions to cations, so they compare only between sites with like neighbours, and to about 0.03 electron. In our tests an imbalance of under 0.2 electron followed the gradient poorly.", "At Y, Rh1 and Rh2, a coarser mesh of k-points may change the gradient by up to a quarter, or by 0.04 × 10²¹ V/m² where it is small."]}, "run_times": {"this_property": ["r²SCAN single point with electric field gradients, 2 runs (8 atoms): 14 s (1,536 k-points) and 32 s (3,600 k-points) on 16 vCPUs (AMD EPYC).", "r²SCAN single point (8 atoms, 675 k-points): 32 s on 4 vCPUs (AMD EPYC).", "Together these used 14 vCPU-minutes."]}}